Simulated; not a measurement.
{"formula": "LiYBe2H8", "space_group": "P-3m1", "property": "band gap", "method": {"name": "HSE06, without phonons or spin–orbit coupling, but for the values that name the coupling", "program": "dft", "known_error": "In our tests on crystals other than halides to which it gave 4 to 6 eV, HSE06 missed 14 measured band gaps by 0.4 eV on average, nearly always too narrow, and 28 edges of absorption by as much, either way."}, "notes": ["HSE06's band edges were sought on its k-mesh, at points where the ground state's bands lie at or near their edges, and where its own levels pointed to a narrower gap. So a place that symmetry doesn't fix is usually taken from those bands, and is only rough.", "Coordinates of k are in the reciprocal axes of the conventional cell."], "values": {"band_gap_eV": 4.31, "gap_type": "indirect", "valence_top_at": "near k = (0.16, 0.16, 0.5)", "conduction_bottom_at": "A", "least_direct_gap_eV": 4.51, "least_direct_gap_at": "A", "band_gap_with_spin_orbit_eV": 4.29}, "structure": {"cell": {"a": 4.521, "c": 6.379}, "sites": [["Li", "1a", 0, 0, 0], ["Y", "1b", 0, 0, 0.5], ["Be", "2d", "1/3", "2/3", 0.2781], ["H", "2d", "1/3", "2/3", 0.5082], ["H", "6i", 0.1617, 0.8383, 0.2192]], "relaxed_in": "r²SCAN", "starting_structure": "a calculated one from the Alexandria database"}, "ground_state": {"method": "r²SCAN", "program": "dft", "energy_above_hull_meV_per_atom": 28, "band_gap_eV": 3.64, "magnetic_order": "none"}, "notes_on_the_results": {"notes": ["The gap with spin–orbit coupling is HSE06's, less the 0.02 eV that the coupling takes from the gap in r²SCAN on this structure.", "The remaining notes are on the crystal's structure and ground state.", "The crystal's relaxation began in space group P-3 with 12 atoms in the primitive cell, and ended within 0.03 Å of the higher symmetry of space group P-3m1."]}, "run_times": {"this_property": ["HSE06 single point with band energies (12 atoms, 48 k-points, bands at 5 k-points): 5 s on 16 vCPUs (AMD EPYC).", "r²SCAN+SOC single point with band energies (12 atoms, 81 k-points, with a search for the band edges over many further k-points): 3 s on 16 vCPUs (AMD EPYC).", "Together these used 2.1 vCPU-minutes.", "Of these, the runs added for a study of the band edges with spin–orbit coupling (methods run: r²SCAN+SOC) used 48 vCPU-seconds.", "A calculation may also rest on runs that weren't added for it."]}}